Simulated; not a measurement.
{"formula": "Ba4Y2Cu5FeO14", "space_group": "Cmmm", "property": "altermagnetism and spin splitting", "method": {"name": "r²SCAN+U (U = 3 eV on Cu and 2.5 eV on Fe)", "program": "dft", "known_error": "Its classing of a given order agreed with a second analysis for all 137 antiferromagnets in our tests, so it is as sure as the calculated order and structure."}, "notes": ["The remaining notes are on the crystal's structure and ground state.", "r²SCAN+U can choose the wrong magnetic order, or give one to a crystal that really has none."], "caution": "The crystal's structure or ground state is in some doubt; see the notes after the results.", "values": {"is_altermagnet": false, "largest_spin_moment_within_a_sphere_μB": 2.67}, "structure": {"cell": {"a": 7.732, "b": 23.451, "c": 3.842}, "sites": [["Ba", "8p", 0.2486, 0.4067, 0], ["Y", "4e", 0.25, 0.25, 0], ["Cu", "2c", 0.5, 0, 0.5], ["Cu", "4j", 0, 0.1792, 0.5], ["Cu", "4j", 0, 0.3213, 0.5], ["Fe", "2d", 0, 0, 0.5], ["O", "4h", 0.2483, 0, 0.5], ["O", "4i", 0, 0.1893, 0], ["O", "4i", 0, 0.3109, 0], ["O", "4j", 0, 0.0777, 0.5], ["O", "4j", 0, 0.4209, 0.5], ["O", "8q", 0.25, 0.1894, 0.5]], "relaxed_in": "r²SCAN+U (U = 3 eV on Cu and 2.5 eV on Fe)", "starting_structure": "a calculated one from the Materials Project"}, "ground_state": {"method": "r²SCAN+U", "program": "dft", "energy_above_hull_meV_per_atom": 31, "magnetic_order": "antiferromagnetic"}, "notes_on_the_results": {"notes": ["In the calculated order, spins are opposed in all of the Cu2–Cu3 pairs at 3.33 Å and in all of the Cu1–Cu1 pairs at 3.84 Å. An element's sites are numbered as they come in the structure. The real crystal's pattern can be another.", "It isn't an altermagnet, since a translation takes one spin's atoms to the other's, which makes the two spins' bands the same at every k-point. None of the orders that were searched is one.", "The remaining notes are on the crystal's structure and ground state.", "The crystal's relaxation began in space group C2/m with 26 atoms in the primitive cell, and ended within 0.03 Å of the higher symmetry of space group Cmmm.", "The crystal comes out as a metal with its U, which suits insulators: a U favours moments, and an order of charges or orbitals that would open a gap can be missed."]}}